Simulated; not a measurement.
{"formula": "SrAg2SnSe4", "space_group": "I222", "property": "lattice thermal conductivity", "of": {"temperature_K": 600}, "method": {"name": "the phonons' Boltzmann equation with three-phonon, four-phonon and isotope scattering, and wave-like tunnelling between branches, on forces from r²SCAN+rVV10", "program": "The DFT code, phono3py 4.13 and FourPhonon 1.3, with our own scripts for the force constants", "known_error": "In our tests near 300 K, some in PBEsol, crystals that were too anharmonic for this method or had imaginary modes came out at 0.3 to 4 times the measured value."}, "notes": ["The crystal is taken as perfectly ordered, and any mixing of its elements on one kind of site, as in a solid solution, would usually lower the conductivity, and greatly if their masses differ widely.", "Wavevectors q are in the reciprocal axes of the conventional cell.", "The values leave out spin–orbit coupling.", "The remaining notes are on the crystal's structure and ground state.", "r²SCAN+rVV10 puts Cu's and Ag's filled d levels too high, so such a compound's gap is typically 0.6 to 1.1 eV too narrow, and can close."], "caution": "Some of these results are doubtful; see the notes after them.", "values": {"conductivity_W_per_m_K": null}, "structure": {"cell": {"a": 7.175, "b": 7.374, "c": 8.004}, "sites": [["Ag", "4i", 0, 0, 0.316], ["Sr", "2b", 0.5, 0, 0], ["Sn", "2d", 0, 0.5, 0], ["Se", "8k", 0.2046, 0.2999, 0.1806]], "relaxed_in": "r²SCAN+rVV10", "starting_structure": "a calculated one, made by putting other elements into a structure from the Materials Project or the Crystallography Open Database and relaxing it with the learned potential PET-OMat"}, "ground_state": {"method": "r²SCAN+rVV10", "program": "dft", "energy_above_hull_meV_per_atom": 10, "magnetic_order": "none"}, "notes_on_the_results": {"notes": ["The conductivity isn't settled, since in displacements as large as thermal motion's at 600 K the cubic forces are 31.8% of the harmonic ones, and we trust force constants of the lattice at rest only up to 30%. The fitted force constants give no imaginary phonon.", "Its phonons' widths are on average 20.9% of their frequencies, counting none as over 100%, where we trust this perturbation theory only up to 8%. Without four-phonon scattering, whose calculated rates are unsure once they are so high, the mean width would be 10.5%. The solution itself came to 0.34 W/(m K), as a mean over directions. That and the figures below may be far off, and count as no values. In our tests, crystals that were too anharmonic mostly came out at 0.4 to 0.9 times their measured conductivities, but CuI at 4 times. The force constants were fitted to the forces in 178 randomly displaced supercells, without the long-range forces of Born charges, for which the crystal's gap in r²SCAN+rVV10 is too narrow.", "By direction, the solution came to 0.44 W/(m K) along a, 0.31 along b and 0.27 along c.", "The heat capacity is 1.55 MJ/(m³ K). In displacements as large as classical thermal motion's, the cubic forces are 32% of the harmonic ones. The strongest bonds set that figure, which says little of a loosely held atom. Over all the modes, most of which carry little heat, the phonons' widths are on average 20.9% of their frequencies, and would be 10.5% without four-phonon scattering. Four-phonon collisions make 31% of the scattering of those that carry the heat.", "Half of the heat is carried by phonons below 24 cm⁻¹, and nine tenths below 93, in a spectrum that reaches 245 and whose widest gap runs from 204 to 238. Half is carried by free paths of over 3.5 nm, in modes that hold 0.68% of the heat capacity. Half is carried by phonons that are faster than 1.4 km/s, and half by those that live longer than 2.3 ps. These medians follow whichever modes still carry the heat, so more scattering can raise them.", "By frequency, in steps of 20 cm⁻¹ from zero, the shares of the heat are 37, 33, 13, 4, 5 and 3%, with 5% above 120. By branch, counted from the lowest at each wavevector, the first 6 carry 22, 28, 21, 4, 4 and 2%, and the other 18 together 19%.", "These are the 8 modes with the largest shares of the heat on this mesh of 1,458 wavevectors, each with its number of equivalent wavevectors, its frequency, speed and lifetime, and their joint share: branch 2 at q = (0, 0, 1/9), ×2, 8 cm⁻¹, 1.6 km/s, 45 ps, 3.5%; branch 3 at q = (1/9, 0, 1/9), ×4, 24 cm⁻¹, 3.4 km/s, 5.0 ps, 3.5%; branch 3 at q = (1/9, 0, 0), ×2, 20 cm⁻¹, 3.8 km/s, 6.1 ps, 3.3%; branch 1 at q = (0, 0, 1/9), ×2, 7 cm⁻¹, 1.5 km/s, 32 ps, 2.3%; branch 3 at q = (1/9, 1/9, 1/9), ×8, 28 cm⁻¹, 3.1 km/s, 2.1 ps, 2.1%; branch 3 at q = (0, 0, 1/9), ×2, 13 cm⁻¹, 2.6 km/s, 9.1 ps, 2.0%; branch 2 at q = (1/9, 1/9, 0), ×4, 11 cm⁻¹, 1.5 km/s, 14 ps, 1.9%; branch 2 at q = (1/9, 1/9, 1/9), ×8, 14 cm⁻¹, 1.5 km/s, 7.8 ps, 1.9%. The modes nearest Γ also stand for the longer waves that the mesh misses, so their shares, and those of the lowest frequencies, depend on the mesh. The four-phonon rates are sampled at random, so the lifetime and share of a mode that is scattered mostly that way can be far off.", "It would be 21% higher without four-phonon scattering, the same with one isotope of each element, and the same by relaxation times. Tunnelling between modes gives 58% of it, or 0.20 W/(m K), which is left out of the shares of the heat above. Our own correction for the longest sound waves, which phono3py's mesh samples poorly, gives 6% of the conductivity. In grains of 100 nm, whose walls scatter every phonon, it is 0.33 W/(m K), or 97% as much. That includes 0.20 W/(m K) of tunnelling, which was calculated again with the walls' scattering added to the modes' widths. Of the heat in those grains, tunnelling aside, half is carried below 26 cm⁻¹ and nine tenths below 96, and the lowest three branches carry 68%. With tunnelling, the conductivity within such a grain is 0.43 W/(m K) along a, 0.30 along b and 0.25 along c. Tunnelling isn't calculated again for the mean values without four-phonon scattering and with one isotope of each element, but is held at 0.20 W/(m K).", "By the fitted force constants, the lowest optical mode at Γ is 39 cm⁻¹, moving the atoms mostly along c, with 69% of its kinetic energy on Ag and 18% on Se; and the lowest mode of the waves that double the cell, at q = (0, 1/2, 1/2), is 26 cm⁻¹, moving the atoms mostly along c, with 79% of its kinetic energy on Ag and 14% on Se. Under 40 cm⁻¹ the fit can be off by tens of cm⁻¹, and can hide a weak instability. A mode can be low because its atoms are heavy, so these shares needn't show which atom is held most loosely.", "At 600 K its phonons are strongly damped. Heat then also shifts their frequencies, which is left out, and can change the value by a third or more.", "A separate calculation of its harmonic spectrum, by frozen waves, found no imaginary mode at its own wavevectors."]}, "run_times": {"this_property": ["Drawing of randomly displaced supercells: 1 s on 4 vCPUs (AMD EPYC).", "r²SCAN+rVV10 single point, 182 runs: from 13 s (32 atoms, 16 k-points) to 71 s (40 atoms, 72 k-points) on 16 vCPUs, summing to 82 min.", "phono3py and FourPhonon, phonon Boltzmann transport with three-phonon scattering and randomly sampled four-phonon processes, after a fit of force constants to given forces (8 atoms, 1,458 three-phonon q-points): 6.5 min on 16 vCPUs (AMD EPYC).", "Together these used 24 vCPU-hours."]}}